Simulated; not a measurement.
{"formula": "Ba3Au4Ge4", "space_group": "Immm", "property": "relaxed structure and formation energy", "method": {"name": "r²SCAN", "program": "dft", "known_error": "On alloys and other crystals with few anions or none in our tests, it missed measured formation enthalpies by 0.05 eV per atom and volumes by 1.5% on average. Its competing phases and elements may have used any of our builds. Put on one zero, their energies agreed within 0.13 meV per atom in nine of ten, but about one magnetic run in fifty ended in another state."}, "notes": ["The values with spin–orbit coupling rest on a further run, with no atom moved. All the others leave it out.", "The hull is built from a list of measured and predicted phases of these elements, in the same method. Most of those were relaxed by a learned potential and then loosely by DFT, which in a few left the potential's cell as it was.", "In our tests the cohesive energies of 22 transition metals missed by 0.4 eV per atom on average, and a compound carries its elements' errors in proportion.", "The states at the Fermi level are averaged over about 0.1 eV.", "A label such as Ba1 counts that element's sites, in the structure's order.", "The formation energy is relative to bcc Ba, fcc Au and diamond Ge.", "Our list of phases has no other structure of this formula, so none was compared."], "structure": {"cell": {"a": 4.589, "b": 4.746, "c": 25.873}, "sites": [["Ba", "2a", 0, 0, 0], ["Ba", "4j", 0.5, 0, 0.1492], ["Au", "4i", 0, 0, 0.2489], ["Au", "4j", 0.5, 0, 0.4026], ["Ge", "4i", 0, 0, 0.4515], ["Ge", "4j", 0.5, 0, 0.3006]], "relaxed_in": "r²SCAN", "before_relaxation": {"source": "a calculated one from the Alexandria database", "space_group": "C2/m", "cell": {"a": 26.4, "b": 4.636, "c": 4.831, "beta": 100.53}, "sites": [["Ba", "2a", 0, 0, 0], ["Ba", "4i", 0.3509, 0, 0.8494], ["Au", "4i", 0.0978, 0, 0.5903], ["Au", "4i", 0.2494, 0, 0.2173], ["Ge", "4i", 0.2003, 0, 0.6713], ["Ge", "4i", 0.4512, 0, 0.4394]]}}, "values": {"formation_energy_eV_per_atom": -0.642, "energy_above_hull_meV_per_atom": 21, "cohesive_energy_eV_per_atom": 3.85, "band_gap_eV": 0.0, "states_at_fermi_level_per_eV_per_atom": 0.5, "unenhanced_sommerfeld_coefficient_mJ_per_K2_per_mol_of_atoms": 1.18, "density_g_per_cm3": 8.78, "volume_Å3_per_atom": 25.62, "magnetic_order": "none", "formation_energy_with_spin_orbit_eV_per_atom": -0.651, "band_gap_with_spin_orbit_eV": 0.0, "states_at_fermi_level_with_spin_orbit_per_eV_per_atom": 0.51, "dimensions_of_bonding": 3, "is_polar": false, "nearest_neighbours_Å": {"Ge–Ge": 2.51, "Au–Ge": 2.62, "Ba–Au": 3.45}, "neighbours": {"Ba1": "4 Au at 3.46 Å and 8 Ge at 3.53 Å", "Ba2": "8 Au (2 at 3.45, 2 at 3.55 and 4 at 3.56 Å) and 6 Ge (2 at 3.52 and 4 at 3.55 Å) [1 more Ge at 3.92 Å]", "Au1": "4 Ge (2 at 2.66 and 2 at 2.70 Å), 4 Au at 3.30 Å and 4 Ba (2 at 3.45 and 2 at 3.55 Å)", "Au2": "3 Ge (2 at 2.62 and 1 at 2.64 Å) and 6 Ba (2 at 3.46 and 4 at 3.56 Å)", "Ge1": "1 Ge at 2.51 Å, 2 Au at 2.62 Å and 6 Ba (2 at 3.52 and 4 at 3.53 Å)", "Ge2": "5 Au (1 at 2.64, 2 at 2.66 and 2 at 2.70 Å) and 4 Ba at 3.55 Å [1 more Ba at 3.92 Å]"}, "lowest_mixture_of_other_formulas": [{"formula": "Ba2AuGe3", "space_group": "Fmmm", "share_of_atoms": 0.545, "formation_energy_eV_per_atom": -0.731, "structure_is_from": "OQMD"}, {"formula": "BaAu3Ge", "space_group": "P4/nmm", "share_of_atoms": 0.455, "formation_energy_eV_per_atom": -0.582, "structure_is_by_analogy": true}], "energy_above_that_mixture_meV_per_atom": 21}, "notes_on_the_results": {"notes": ["DFT reaches this structure both by itself and after a learned potential has taken the relaxation's first steps. No distortion of lower symmetry was looked for, except any that an order of spins or orbitals brings, so the crystal may be unstable against one.", "The crystal's relaxation began in space group C2/m with 11 atoms in the primitive cell, and ended within 0.03 Å of the higher symmetry of space group Immm.", "The relaxed crystal is itself among the listed phases, one from OQMD.", "No lower state came from starting with parallel or opposed spins."]}, "run_times": {"relaxation_and_ground_state": ["The learned potential PET-MAD, first guess at the structure, which DFT may not use (11 atoms): 6 s on 4 vCPUs (AMD EPYC).", "r²SCAN single point, 5 runs (11 atoms): from 25 s (120 k-points, light settings) to 36 s (35 k-points, spin-polarised) on 4 vCPUs (Intel Xeon), summing to 2.5 min.", "r²SCAN single point, 8 runs (spin-polarised, light settings): from 11 s (11 atoms, 120 k-points) to 59 s (22 atoms, 64 k-points) on 16 vCPUs (Intel Xeon), summing to 2.9 min.", "r²SCAN relaxation, 5 runs (11 atoms): from 9 s (60 k-points, 4 steps) to 34 s (128 k-points, 8 steps) on 16 vCPUs, summing to 84 s.", "r²SCAN single point with band energies (11 atoms, 196 k-points, bands at 222 k-points): 42 s on 16 vCPUs (Intel Xeon).", "r²SCAN single point with density of states (11 atoms, 100 k-points, 800-point k-mesh for the density of states): 28 s on 16 vCPUs (Intel Xeon).", "r²SCAN+SOC single point with density of states (11 atoms, 100 k-points, 800-point k-mesh for the density of states): 2.5 min on 16 vCPUs (Intel Xeon).", "Together these used 2.3 vCPU-hours."]}}